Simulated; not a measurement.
{"formula": "Ba2CeYO6", "space_group": "P2_1/c", "property": "Bader charges", "method": {"name": "r²SCAN, with Bader's analysis of the density", "program": "our DFT code", "known_error": "In our tests on over 100 crystals, our DFT code's and VASP's mean charges of an element differed by 0.01 e in the median, and by about 0.3 e at most, in perchlorates, where our DFT code's match a calculation with all the electrons."}, "notes": ["A Bader charge is not an oxidation state: in a salt it's usually smaller, and in an alloy it also counts how the atoms share the space.", "Our own script averages the atoms' charges, and gives any maximum of the density on a bond between two like atoms of a non-metal or metalloid to those atoms.", "Electrons between the atoms, as in an electride, count as an atom's unless the density has a maximum there.", "The remaining notes are on the crystal's structure and ground state.", "r²SCAN leaves the 4f electron of trivalent Ce at the Fermi level, which can make an insulator a metal. A partly filled 4f shell has several states in r²SCAN, and a calculation can end in one that is up to 0.1 eV per atom above the lowest.", "Without a U, r²SCAN can turn an insulating oxide or halide with moments into a metal.", "r²SCAN can give a metal moments that are too large, or that the real one lacks, and can choose the wrong order."], "caution": "The crystal's structure or ground state is in some doubt; see the notes after the results.", "structure": {"cell": {"a": 6.217, "b": 6.186, "c": 10.733, "beta": 125.43}, "sites": [["Ba", "4e", 0.2434, 0.0183, 0.7505], ["Ce", "2a", 0, 0, 0], ["Y", "2d", 0.5, 0, 0.5], ["O", "4e", 0.1859, 0.2297, 0.4589], ["O", "4e", 0.2299, 0.7262, 0.4594], ["O", "4e", 0.3227, 0.014, 0.2484]], "relaxed_in": "r²SCAN", "starting_structure": "a calculated one from the Alexandria database"}, "values": {"mean_charges_e": {"Ba": 1.58, "Ce": 2.31, "Y": 2.19, "O": -1.28}, "mean_basin_volumes_Å3": {"Ba": 24.1, "Ce": 15.1, "Y": 12.2, "O": 15.4}}, "ground_state": {"method": "r²SCAN", "program": "our DFT code", "energy_above_hull_meV_per_atom": 83, "magnetic_order": "ferromagnetic", "kind_of_order_is_decided_in_this_method": false}, "notes_on_the_results": {"notes": ["The remaining notes are on the crystal's structure and ground state.", "The magnetic order is undecided, since the lowest states are too close to rank with confidence."]}, "run_times": {"this_property": ["Our DFT code, r²SCAN single point with Bader charges (20 atoms, 280 k-points, spin-polarised): 89 s on 16 vCPUs (Intel Xeon)."]}}